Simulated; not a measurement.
{"formula": "VCoB", "space_group": "P-62m", "property": "magnetic moments under pressure", "method": {"name": "r²SCAN, from cells of slightly less and more volume with the shape and atoms relaxed, at 0 K", "program": "dft", "known_error": "In our tests of r²SCAN on three strongly magnetic metals, the net moment's fall with pressure was within 12% of the measured one in two of them, but three times too small in YFe₂, and in 29 crystals whose d ln m/d ln V was 1 or more, another meta-GGA found no magnetic order in half, and typically differed by a factor of two in the rest."}, "notes": ["The remaining notes are on the crystal's structure and ground state.", "r²SCAN puts the magnetic metals Cr, Fe and Co too low in energy beside many of their compounds, so one that has been made can seem unstable, most of all where that element is among its competing phases.", "r²SCAN can give a metal moments that are too large, or that the real one lacks, and can choose the wrong order."], "structure": {"cell": {"a": 5.771, "c": 2.946}, "sites": [["V", "3f", 0.4108, 0, 0], ["Co", "3g", 0.7497, 0, 0.5], ["B", "1a", 0, 0, 0], ["B", "2d", "1/3", "2/3", 0.5]], "relaxed_in": "r²SCAN", "starting_structure": "a calculated one from the Open Quantum Materials Database"}, "values": {"log_moment_slope_with_log_volume": 0.75, "hydrostatic_bulk_modulus_GPa": 276}, "ground_state": {"method": "r²SCAN", "program": "dft", "energy_above_hull_meV_per_atom": 66, "magnetic_order": "ferromagnetic"}, "notes_on_the_results": {"notes": ["With 2% less and more volume (steps of 0.02 in ln V), and the shape and atoms relaxed, in the same magnetic order, the pressure changes by +5.75 and −5.28 GPa, which is a bulk modulus of 276 GPa. Each 1% of volume changes a by 0.32% and c by 0.35%.", "The integral of the spin density's size, which is 0.60 μB per atom, changes by −1.55% when squeezed and by +1.46% when stretched, so d ln m/d ln V is 0.75. The net moment changes by −0.017 and +0.015 μB per formula unit."]}, "run_times": {"this_property": ["r²SCAN relaxation in a fixed cell, 5 runs (9 atoms, 1,377 k-points, spin-polarised): from 17 s to 46 s (both of those: 3 steps) on 16 vCPUs (Intel Xeon), summing to 2.6 min."]}}